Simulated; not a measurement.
{"formula": "Hf3TiO8", "space_group": "I-42m", "property": "thermal expansion", "method": {"name": "harmonic phonons by finite displacements in r²SCAN", "program": "Our DFT code for the forces and phonopy 4.13 for the interpolation, with our own scripts for the force constants and sums", "known_error": "In our tests of r²SCAN, 11 of 136 crystals with a measured structure had an imaginary mode, and in 7 crystals whose lowest mode was at 20i to 73i cm⁻¹, VASP's lay within 9 cm⁻¹ of it."}, "notes": ["Wavevectors q are in the reciprocal axes of the conventional cell.", "The values leave out spin–orbit coupling.", "The remaining notes are on the crystal's structure and ground state.", "In a wide-gap oxide of Ti, V, Nb, Ta, Mo or W, the gap in r²SCAN is typically 0 to 15% below the measured edge of absorption, by our tests."], "caution": "Some of these results are doubtful; see the notes after them.", "structure": {"cell": {"a": 5.012, "c": 10.408}, "sites": [["Hf", "2a", 0, 0, 0], ["Hf", "4d", 0, 0.5, 0.25], ["Ti", "2b", 0, 0, 0.5], ["O", "8i", 0.208, 0.208, 0.1572], ["O", "8i", 0.2238, 0.2238, 0.4084]], "relaxed_in": "r²SCAN", "starting_structure": "an ordered model of a disordered alloy, made by putting other elements into a structure from the Materials Project or the Crystallography Open Database and relaxing it with the learned potential PET-OMat"}, "values": {"mean_linear_expansion_at_300_K_1e-6_per_K": null}, "ground_state": {"method": "r²SCAN", "program": "our DFT code", "energy_above_hull_meV_per_atom": 35, "magnetic_order": "none"}, "notes_on_the_results": {"notes": ["No expansion was calculated, since the quasi-harmonic approximation needs every phonon to be real.", "There are imaginary modes at 2 of the 10 wavevectors that were calculated. The lowest calculated mode is 23i cm⁻¹ at q = (1/2, 0, 0). It has 60% of its kinetic energy on Hf and 33% on O. O moves furthest. So the crystal would probably distort at 0 K, unless zero-point motion prevents it. Heat can make such a structure stable, which harmonic phonons can't show."]}, "run_times": {"this_property": ["Our DFT code, r²SCAN single point, 15 runs (12 atoms, 128 k-points): 12 to 33 s each on 4 vCPUs, summing to 6.1 min.", "Our DFT code, r²SCAN single point, 101 runs: from 12 s (24 atoms, 64 k-points) to 63 s (48 atoms, 32 k-points) on 16 vCPUs (AMD EPYC), summing to 60 min.", "Our DFT code, r²SCAN DFPT permittivity and Born charges with their ground state (12 atoms, 75 k-points, further k-points of its own for the field's response): 13 s on 4 vCPUs (AMD EPYC).", "phonopy, phonon spectrum and thermal properties from given force constants (12 atoms): 3 s on 4 vCPUs (AMD EPYC).", "phonopy, phonon density of states from given force constants (12 atoms): 3 s on 4 vCPUs (AMD EPYC).", "Together these used 16 vCPU-hours."]}}